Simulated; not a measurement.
{"formula": "SrLaAsSe", "space_group": "R3m", "property": "point defect", "of": {"defect": "F on Se's site"}, "method": {"name": "r²SCAN+rVV10 supercell at one k-point, searched from several starting structures in PBEsol, corrected for its size, and set against HSE06's band edges", "program": "VASP 6.6.1, with our DFT code for the band edges and the permittivity, and pydefect 0.10.1 for the correction"}, "notes": ["Charges from +1 to −1 were calculated, in a supercell of 48 atoms whose images lie 11.7 Å apart. There, at one mean-value k-point, away from Γ, VASP relaxed eleven defect structures with PBEsol, and then, with r²SCAN+rVV10, the best at each charge that the defect held. A relaxation stops, often at its first step in the second functional, once it is predicted to gain under 4 meV more in the first or 8 meV in the second, and that gain is counted. One that runs out of steps may have up to 50 meV left. The size correction (after Kumagai and Oba) uses a static permittivity of 14.8 to 19.6 by axis.", "Only the nearest neighbours are listed, so longer bonds may be left out.", "The remaining notes are on the crystal's structure and ground state.", "The gap in r²SCAN+rVV10 is typically 20 to 30% too narrow, by our tests."], "caution": "Some of these results are doubtful; see the notes after them.", "structure": {"cell": {"a": 4.402, "c": 21.583}, "sites": [["Sr", "3a", 0, 0, 0], ["La", "3a", 0, 0, 0.4933], ["As", "3a", 0, 0, 0.753], ["Se", "3a", 0, 0, 0.2456]], "relaxed_in": "r²SCAN+rVV10", "starting_structure": "a calculated one from the Alexandria database"}, "values": {"host_band_gap_eV": 1.36, "stable_charges": [1, 0], "transition_levels": [{"charges": "+1/0", "above_valence_band_eV": 1.35, "below_conduction_band_eV": 0.02, "kind": "shallow donor"}], "formation_energy_with_fermi_level_at_valence_band_top_eV": {"+1": -0.53, "0": 0.82}, "formation_energy_with_fermi_level_in_mid_gap_eV": 0.15, "growth_for_these_energies": {"favours_the_defect": "most", "chemical_potentials_from_elements_at_0_K_eV": {"F": -6.35, "Se": -4.62}, "in_equilibrium_with": ["the phases into which the crystal would decompose, in its place", "solid LaAs from the Materials Project", "solid SrSe from the Materials Project", "solid SrF₂ from the Materials Project", "solid La₆As₅Se from Alexandria", "solid Sr₃LaAs₃ from Alexandria"]}}, "ground_state": {"method": "r²SCAN+rVV10", "program": "our DFT code", "energy_above_hull_meV_per_atom": 65, "magnetic_order": "none"}, "notes_on_the_results": {"notes": ["Aligned by the mean electrostatic potential, HSE06's valence-band top lies 0.18 eV below r²SCAN+rVV10's, and its conduction-band bottom 0.08 eV above r²SCAN+rVV10's, whose gap is 1.10 eV with the supercell's settings. Unless it is said below, a deep level stays put while those edges move, so its depth changes by that edge's shift.", "The level (+1/0) is shallow: no deeper state of its electron was found by a search that began in PBEsol, and a hydrogen-like model with a calculated band mass of 0.36 free-electron masses binds it by roughly 0.016 eV.", "At a charge of +1, it has 1 La at 2.50 Å and 2 Sr at 2.64 Å, where Se had 3 La at 3.14 Å and 3 Sr at 3.17 Å (of which 1 Sr is now 4.00 Å away and 2 La are now 3.91 Å away), and lies 1.0 Å off the site.", "These energies put the crystal 65 meV per atom above its competing phases of other formulas, so it is taken as level with them, which narrows the chemical potentials' range or fixes them.", "Much of the conduction-band bottom lies on La, whose 4f levels r²SCAN+rVV10 misplaces, so the defect's levels are less sure than usual. At a charge of −1 the extra electrons spread widely from each of the search's usual starting structures that settled in PBEsol, whose conduction band lies too low. So four distorted starting structures were relaxed again at a k-point where that band lies 0.27 eV higher. None gave a settled structure with those electrons localised in the gap. A DX centre isn't ruled out.", "F₂ is taken as no richer than at 1000 K and 1 bar, and all else is at 0 K. With the Fermi level less than 0.53 eV above the valence-band top its energy is below zero, so it would form until it had pushed the Fermi level back. No growth is in equilibrium with so unstable a crystal. Its own atoms' chemical potentials are on average 0.07 eV higher than those that are used, and one element's may be many times that, which would shift the formation energies, but not the levels."], "on_the_method": {"known_error": "Twenty donors' levels were 0.15 eV from measured ones on average, but the seven deeper than 0.1 eV were 0.4 off and the worst 1.4; formation energies were 0.5 eV off for Schottky and Frenkel pairs, nearly all in halides, and a like calculation of neutral oxygen vacancies was 0.8 eV off."}}, "run_times": {"this_property": ["Our DFT code, r²SCAN single point, 2 runs (4 atoms): 5 s (108 k-points) and 9 s (338 k-points) on 4 vCPUs (AMD EPYC).", "Our DFT code, r²SCAN single point with band energies, 3 runs (4 atoms): from 5 s (108 k-points, bands at 8 k-points) to 11 s (108 k-points, bands at 69 k-points) on 4 vCPUs (AMD EPYC), summing to 24 s.", "Our DFT code, HSE06 single point (4 atoms, 108 k-points): 16 s on 16 vCPUs (AMD EPYC).", "Our DFT code, r²SCAN DFPT Γ-point phonons, permittivity and Born charges with their ground state (4 atoms, 196 k-points, further k-points of its own for the field's response): 23 s on 16 vCPUs (AMD EPYC).", "pydefect, finite-size charge corrections, 9 runs: 2 to 4 s each on 4 vCPUs, summing to 26 s.", "Its runs, timed or not, include those on the perfect crystal, and any on an element, but not those behind its hull of competing phases."]}}